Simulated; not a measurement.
{"formula": "Pd6PtAu2", "space_group": "C2/m", "property": "electric field gradients and quadrupole couplings", "method": {"name": "r²SCAN", "program": "our DFT code", "known_error": "These runs use our DFT code's usual PAW data, as the ground state did."}, "notes": ["The gradients are for atoms at rest. Vzz is the tensor's principal value of largest size. A coupling is the size of eQVzz/h, for the isotope's tabulated quadrupole moment Q (Stone, IAEA, INDC(NDS)-0833, 2021). A site's number counts its element's sites in the structure's order.", "Spin–orbit coupling is left out, which can move the gradients at and beside Pt and Au. In our tests it moved some heavy elements' by next to nothing, and Bi's in Bi₂Se₃ by over half.", "We haven't compared a gradient at Pt with measurement, so the known error doesn't cover it.", "The gradients are those of the magnetic state, whose order, uneven filling of the orbitals or slight distortion can give a site a gradient or an asymmetry that the structure's symmetry forbids. Where it makes a site's atoms differ, the largest is given. An NQR line leaves out the hyperfine field of that order, which would split it."], "caution": "Some of these results are doubtful; see the notes after them.", "values": {"sites": {"Pd1": {"Vzz_1e21_V_per_m2": 0.84, "asymmetry": 0.04, "isotope": "105Pd", "quadrupole_coupling_size_MHz": 13.5, "highest_NQR_line_MHz": 4.04}, "Pd2": {"Vzz_1e21_V_per_m2": -1.28, "asymmetry": 0.32, "isotope": "105Pd", "quadrupole_coupling_size_MHz": 20.4, "highest_NQR_line_MHz": 6.0}, "Pd3": {"Vzz_1e21_V_per_m2": -0.92, "asymmetry": 0.42, "isotope": "105Pd", "quadrupole_coupling_size_MHz": 14.6, "highest_NQR_line_MHz": 4.25}, "Pt": {"Vzz_1e21_V_per_m2": -0.85, "asymmetry": 0.38}, "Au": {"Vzz_1e21_V_per_m2": -1.12, "asymmetry": 0.13, "Vzz_axis": "at 45° to its shortest bond (to Pd)", "isotope": "197Au", "quadrupole_coupling_size_MHz": 14.7, "highest_NQR_line_MHz": 7.4}}}, "structure": {"cell": {"a": 8.869, "b": 3.957, "c": 8.415, "beta": 108.75}, "sites": [["Pd", "4i", 0.0032, 0, 0.6722], ["Pd", "4i", 0.3302, 0, 0.1076], ["Pd", "4i", 0.3391, 0, 0.7843], ["Pt", "2a", 0, 0, 0], ["Au", "4i", 0.3325, 0, 0.4416]], "relaxed_in": "r²SCAN", "starting_structure": "a calculated one from the Alexandria database"}, "ground_state": {"method": "r²SCAN", "program": "our DFT code", "energy_above_hull_meV_per_atom": 16, "magnetic_order": "ferromagnetic", "kind_of_order_is_decided_in_this_method": false}, "notes_on_the_results": {"notes": ["By Löwdin's projections in our DFT code, Au's d orbitals hold 9.72 electrons, and dxy + dx²−y² − (dxz + dyz)/2 − dz² is 0.00, with z along the axis of Vzz. These counts move charge from anions to cations, so they compare only between sites with like neighbours, and to about 0.03 electron. A positive imbalance makes Vzz more positive, but uneven p orbitals, which aren't counted, often outweigh it.", "The gradient at Pd1, Pd2, Pd3 and Pt is what is left of large parts that cancel. In our repeats of gradients over 0.3 × 10²¹ V/m² that passed our other checks, our DFT code's and VASP's sizes differed by over a quarter at 3 of 36 sites of Pd.", "The gradient at Au is less sure than the known error says. Those of linear gold(I) were 11 to 38% too small, and those of square-planar gold(III) up to 1.9 mm/s off, most of all where the measured one is near zero.", "At Pd1, Pd2, Pd3 and Pt, a coarser mesh of k-points may change the gradient by up to a quarter, or by 0.04 × 10²¹ V/m² where it is small.", "The remaining notes are on the crystal's structure and ground state.", "The magnetic order is undecided, since the lowest states are too close to rank with confidence. DFT often gives a metal weak moments that the real one lacks, so this one's may not be real.", "The moments vanish in a run with spin–orbit coupling, so the magnetic order that is given may exist only without it."]}, "run_times": {"this_property": ["Our DFT code, r²SCAN single point with electric field gradients (9 atoms, 3,072 k-points, spin-polarised): 2.2 min on 16 vCPUs (Intel Xeon).", "Our DFT code, r²SCAN single point with electric field gradients on a coarser k-mesh as a check (9 atoms, 1,512 k-points, spin-polarised): 2.1 min on 16 vCPUs (Intel Xeon).", "Our DFT code, r²SCAN single point (9 atoms, 784 k-points, spin-polarised): 67 s on 16 vCPUs (AMD EPYC).", "Together these used 88 vCPU-minutes."]}}